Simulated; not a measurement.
{"formula": "VW3Cr2B4", "space_group": "Amm2", "property": "magnetic ground state among collinear orders", "method": {"name": "r²SCAN", "program": "dft", "known_error": "On metals of V to Ni other than oxides and halides in our tests, it told rightly whether a magnet has a net moment or is an antiferromagnet in 82 of 96, made strong magnets' net moments 14% too large on average, and gave moments to 13 of 22 that have no magnetic order. Its competing phases and elements may have used any of our builds. Put on one zero, their energies agreed within 0.13 meV per atom in nine of ten, but about one magnetic run in fifty ended in another state."}, "notes": ["The values leave out spin–orbit coupling."], "structure": {"cell": {"a": 3.102, "b": 8.127, "c": 8.148}, "sites": [["V", "2a", 0, 0, 0], ["W", "2a", 0, 0, 0.353], ["W", "4d", 0, 0.1777, 0.6783], ["Cr", "4e", 0.5, 0.2474, 0.9278], ["B", "2b", 0.5, 0, 0.5622], ["B", "2b", 0.5, 0, 0.7973], ["B", "4e", 0.5, 0.1123, 0.1721]], "relaxed_in": "r²SCAN", "starting_structure": "a calculated one, made by putting other elements into a structure from the Materials Project or the Crystallography Open Database and relaxing it with the learned potential PET-OMat"}, "values": {"magnetic_order": "none", "kind_of_order_is_decided_in_this_method": true, "net_moment_μB_per_formula_unit": 0.0}, "ground_state": {"method": "r²SCAN", "program": "dft", "energy_above_hull_meV_per_atom": 0}, "notes_on_the_results": {"notes": ["No lower state came from starting with parallel or opposed spins."]}}